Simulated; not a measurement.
{"formula": "C12H18N2O3S", "space_group": "P-1", "property": "Bader charges", "method": {"name": "r²SCAN+rVV10, with Bader's analysis of the density", "program": "our DFT code", "known_error": "In our tests on over 100 crystals, our DFT code's and VASP's mean charges of an element differed by 0.01 e in the median, and by about 0.3 e at most, in perchlorates, where our DFT code's match a calculation with all the electrons."}, "notes": ["Sites are numbered by element in the order of the structure's list, and are given only where an element's atoms differ by 0.05 e or more.", "A Bader charge is not an oxidation state: in a salt it's usually smaller, and in an alloy it also counts how the atoms share the space.", "Our own script averages the atoms' charges, and gives any maximum of the density on a bond between two like atoms of a non-metal or metalloid to those atoms.", "The remaining notes are on the crystal's structure and ground state.", "In a crystal of molecules, the gap in r²SCAN+rVV10 was typically 35 to 45% narrower than by G₀W₀ in our tests."], "values": {"mean_charges_e": {"C": 0.13, "H": 0.12, "O": -1.36, "N": -1.39, "S": 3.2}, "charges_of_unlike_sites_e": {"C1": -0.22, "C2": -0.04, "C3": -0.02, "C4": 0.0, "C5": -0.02, "C6": 1.49, "C7": -0.02, "C8": -0.04, "C9": 0.35, "C10": 0.02, "C11": 0.03, "C12": -0.01, "H1": 0.07, "H2": 0.5, "H3": 0.49, "H4": 0.05, "H5": 0.08, "H6": 0.48, "H7": 0.02, "H8": 0.08, "H9": 0.04, "H10": 0.02, "H11": 0.06, "H12": 0.03, "H13": 0.04, "H14": 0.05, "H15": 0.05, "H16": 0.02, "H17": 0.04, "H18": 0.03, "O1": -1.39, "O2": -1.27, "O3": -1.41, "N1": -1.45, "N2": -1.33}, "mean_basin_volumes_Å3": {"C": 9.4, "H": 5.9, "O": 18.1, "N": 15.2, "S": 5.6}}, "structure": {"cell": {"a": 5.099, "b": 8.698, "c": 15.019, "alpha": 82.38, "beta": 78.92, "gamma": 76.71}, "sites": [["C", "2i", -0.0105, 0.3716, 0.1708], ["C", "2i", 0.0085, 0.6475, 0.1554], ["C", "2i", 0.0988, 0.4928, 0.1911], ["C", "2i", 0.1927, 0.3165, 0.8998], ["C", "2i", 0.2076, 0.5961, 0.8857], ["C", "2i", 0.2808, 0.4443, 0.59], ["C", "2i", 0.296, 0.4409, 0.9203], ["C", "2i", 0.2954, 0.1497, 0.9369], ["C", "2i", 0.3991, 0.1693, 0.5425], ["C", "2i", 0.3362, 0.8532, 0.4209], ["C", "2i", 0.3888, 0.7738, 0.3329], ["C", "2i", 0.4995, 0.4037, 0.6489], ["H", "2i", 0.0925, 0.7428, 0.1711], ["H", "2i", 0.1665, 0.7425, 0.6427], ["H", "2i", 0.1009, 0.3673, 0.5015], ["H", "2i", 0.2383, 0.0643, 0.9011], ["H", "2i", 0.2507, 0.4653, 0.2354], ["H", "2i", 0.3375, 0.8332, 0.7008], ["H", "2i", 0.1896, 0.8009, 0.4717], ["H", "2i", 0.292, 0.6916, 0.9008], ["H", "2i", 0.2697, 0.0915, 0.5828], ["H", "2i", 0.2012, 0.7942, 0.3042], ["H", "2i", 0.2114, 0.1315, 1.0093], ["H", "2i", 0.2499, 0.9795, 0.4091], ["H", "2i", 0.4137, 0.4601, 0.7119], ["H", "2i", 0.3372, 0.5361, 0.3863], ["H", "2i", 0.4515, 0.414, 0.9635], ["H", "2i", 0.4648, 0.1729, 0.7179], ["H", "2i", 0.5178, 0.1234, 0.9308], ["H", "2i", 0.4385, 0.1398, 0.472], ["O", "2i", 0.057, 0.0647, 0.1685], ["O", "2i", 0.136, 0.5818, 0.5835], ["O", "2i", 0.3314, 0.1693, 0.2578], ["N", "2i", 0.1542, 0.8321, 0.6832], ["N", "2i", 0.2462, 0.3332, 0.5431], ["S", "2i", 0.0769, 0.1794, 0.2264]], "relaxed_in": "r²SCAN+rVV10", "starting_structure": "a measured one from the Crystallography Open Database"}, "ground_state": {"method": "r²SCAN+rVV10", "program": "our DFT code", "energy_above_hull_meV_per_atom": 148, "magnetic_order": "none"}, "notes_on_the_results": {"notes": ["The basins leave out 2% of the cell, where the density is under 0.001 electrons per bohr³.", "The remaining notes are on the crystal's structure and ground state.", "Its volume ends 8% smaller and its cell's c ends 7% shorter than in the measured structure from which it began. The calculation leaves out thermal and zero-point expansion."]}, "run_times": {"this_property": ["Our DFT code, r²SCAN+rVV10 single point with Bader charges (72 atoms, 64 k-points): 53 s on 16 vCPUs (Intel Xeon)."]}}